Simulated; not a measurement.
{"formula": "Pb2TmSbO6", "space_group": "R-3", "property": "Seebeck coefficient against doping and temperature", "of": {"carriers": "holes"}, "method": {"name": "Boltzmann equation at a constant relaxation time, on HSE06's bands without spin–orbit coupling, as our own script fitted them to its levels and r²SCAN's", "program": "Our DFT code and BoltzTraP2 26.3.1", "known_error": "In our only tests with gaps over 1 eV in r²SCAN, on three oxides and TiCoSb, whose gaps reach 2.2 eV, it fell short of all 14 measured coefficients, typically by a third. Those tests were with spin–orbit coupling."}, "notes": ["BoltzTraP2 interpolated the bands from 336 k-points that symmetry leaves distinct, and misses further points near the edges by about 1 meV.", "Each mass is that of one parabolic band with as many holes and the same conductivity or Seebeck coefficient.", "The values without an axis are for grains of all orientations side by side.", "While one sign of carrier conducts, the coefficient depends on how the relaxation time changes with energy, and not on its length. The second set of values has scattering in proportion to the density of states, which in doped crystals missed measurements by more, nearly always falling short, and sometimes had the wrong sign.", "Doping only moves the Fermi level in the static crystal's bands, which is crude at 10²¹ per cm³. Phonon drag and polarons are left out, and whether the crystal can be so doped or so heated isn't calculated.", "The remaining notes are on the crystal's structure and ground state.", "Tm is calculated as trivalent, with its 4f electrons held in the core, so their moment and levels are left out. Its PAW file is pslibrary's, regenerated with an added f projector that was set by agreement with VASP.", "Tm's empty 4f level may really lie below the conduction band, and narrow the gap.", "The gap in r²SCAN is usually too narrow, unless a real 4f level lies inside it.", "With spin–orbit coupling a gap in r²SCAN is usually too narrow, so it needn't be nearer the real one than the gap without.", "The ground state's values with spin–orbit coupling are our DFT code's without it, plus the changes that VASP finds in r²SCAN, since our DFT code can't add it with our PAW files that hold 4f electrons in the core."], "caution": "Some of these results are doubtful; see the notes after them.", "structure": {"cell": {"a": 5.887, "c": 14.068}, "sites": [["Pb", "6c", 0, 0, 0.2615], ["Tm", "3a", 0, 0, 0], ["Sb", "3b", 0, 0, 0.5], ["O", "18f", 0.0266, 0.4532, 0.2504]], "relaxed_in": "r²SCAN", "starting_structure": "a calculated one from the Materials Project"}, "values": {"net_doping_per_cm3": [1e+18, 1e+19, 1e+20, 1e+21], "seebeck_coefficient_microvolt_per_K": {"300 K": [616, 418, 227, 78], "600 K": [710, 512, 316, 139], "900 K": [763, 564, 367, 180]}, "seebeck_coefficient_with_scattering_by_density_of_states_microvolt_per_K": {"300 K": [557, 360, 173, 34], "600 K": [647, 449, 254, 81], "900 K": [701, 503, 306, 122]}, "seebeck_coefficient_by_axis_microvolt_per_K": {"a": {"300 K": [612, 415, 223, 74], "600 K": [704, 506, 310, 132], "900 K": [756, 558, 361, 174]}, "c": {"300 K": [620, 422, 232, 83], "600 K": [718, 520, 324, 147], "900 K": [771, 572, 375, 186]}}, "conductivity_over_relaxation_time_1e18_per_ohm_m_s": {"300 K": [0.029, 0.29, 2.8, 24], "600 K": [0.024, 0.24, 2.4, 21], "900 K": [0.02, 0.2, 2.0, 18]}, "conductivity_over_relaxation_time_by_axis_1e18_per_ohm_m_s": {"a": {"300 K": [0.025, 0.25, 2.5, 20], "600 K": [0.02, 0.2, 2.0, 17], "900 K": [0.016, 0.16, 1.6, 14]}, "c": {"300 K": [0.035, 0.35, 3.5, 31], "600 K": [0.031, 0.31, 3.1, 28], "900 K": [0.027, 0.27, 2.7, 24]}}, "fermi_level_below_the_valence_band_top_eV": {"300 K": [-0.12, -0.06, 0.01, 0.12], "600 K": [-0.3, -0.18, -0.06, 0.09], "900 K": [-0.51, -0.33, -0.15, 0.05]}, "conductivity_mass_in_electron_masses": {"300 K": [0.98, 0.98, 1.0, 1.2], "600 K": [1.2, 1.2, 1.2, 1.4], "900 K": [1.4, 1.4, 1.4, 1.6]}, "seebeck_mass_in_electron_masses": {"300 K": [2.6, 2.6, 2.6, 2.7], "600 K": [2.7, 2.7, 2.7, 2.7], "900 K": [2.7, 2.7, 2.7, 2.7]}, "highest_power_factor_over_relaxation_time_1e10_W_per_m_K2_s": {"300 K": 17, "600 K": 40, "900 K": 57}, "doping_at_that_power_factor_per_cm3": {"300 K": 3e+20, "600 K": 8e+20, "900 K": 1e+21}, "seebeck_coefficient_at_that_power_factor_microvolt_per_K": {"300 K": 138, "600 K": 157, "900 K": 180}}, "ground_state": {"method": "r²SCAN", "program": "our DFT code", "energy_above_hull_meV_per_atom": 24, "magnetic_order_without_4f_moments": "none"}, "notes_on_the_results": {"notes": ["The bands are r²SCAN's, corrected by a fit to HSE06's own levels at 58 k-points. Near the edges the fit misses a point that is left out of it by about 2 meV, on average.", "The bands have a gap of 3.99 eV, against a gap of 3.34 eV in r²SCAN. The 4f electrons of Tm are held in the core. That leaves out their moments, which would scatter the carriers, and their levels, which may lie in the gap and trap them.", "Within 0.3 eV of their top, the valence bands have maxima at the zone-boundary point k = (0, 0.5, 1) (3 valleys). Here k is in the reciprocal axes of the conventional cell. Valleys with a barrier of under 15 meV between them count as one.", "These bands leave out spin–orbit coupling, which our DFT code can't give with the PAW files that we made to hold 4f in the core. It would change the coefficient wherever it splits or moves a band's edge. In VASP's r²SCAN, the bands have a gap of 3.09 eV with it, and a gap of 3.35 eV without.", "The highest power factor is sought among the dopings of 10¹⁷ to 10²¹ per cm³ that give the coefficient the carriers' own sign, and leave the Fermi level within 0.5 eV of the gap. At 900 K it is still rising at one of those limits.", "The remaining notes are on the crystal's structure and ground state.", "Another structure of this formula, one from the Materials Project in space group C2/c, lies 7 meV per atom below the crystal.", "The ground state's band edges weren't searched for again with spin–orbit coupling, so its gap with that may be too wide."]}, "run_times": {"this_property": ["Our DFT code, r²SCAN single point with band energies, 4 runs (10 atoms, 4×4×4 k-mesh): from 6 s (bands at 10 k-points) to 10 s (bands at 60 k-points) on 4 vCPUs (AMD EPYC), summing to 31 s.", "Our DFT code, r²SCAN single point with band energies (10 atoms, 4×4×4 k-mesh, bands at 212 k-points): 7 s on 16 vCPUs (AMD EPYC).", "Gaussian-process model of a hybrid's correction to the bands, 3 runs: 2 s each on 4 vCPUs (Intel Xeon), summing to 6 s.", "Our DFT code, HSE06 single point with band energies, 2 runs (10 atoms, 50 k-points, light settings): 86 s (bands at 20 k-points) and 2.1 min (bands at 28 k-points) on 16 vCPUs (AMD EPYC).", "BoltzTraP2, band interpolation and Boltzmann transport (10 atoms, 6 bands, 336 irreducible k-points): 6 s on 4 vCPUs (Intel Xeon).", "BoltzTraP2, band interpolation and search for valleys (10 atoms, 6 bands, 336 irreducible k-points): 6 s on 4 vCPUs (Intel Xeon).", "Together these used 62 vCPU-minutes."]}}